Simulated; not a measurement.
{"material": "amorphous Al₂O₃ on 4H-SiC", "family": "amorphous insulators on GaN and silicon carbide", "design": {"channel": "4H-SiC", "host": "Al", "guest": null, "share": 0.5, "nitrogen": 0}, "what": "one periodic stack of amorphous Al₂O₃ and 4H-SiC(0001), with two interfaces", "formula": "Al46C120H24O81Si120", "method": "Quenched from the melt with the learned potential PET-MAD, and partly relaxed in r²SCAN with the channel's inner planes held. The barriers use this stack's line-up, HSE06 edges for the channel, and dielectric-dependent PBE0 edges for the vibrating glass. The channel is two mirrored halves, whose backs are capped with hydrogen and face each other across a gap.", "check_against_measurements": {"summary": "Barriers for holes were compared with 18 photoemission values from three groups, mostly of simple oxides on GaN. A change of insulator within one group's values was 0.63 eV off, against 1.03 eV for predicting no change, but among the metal oxides alone it was hardly better than predicting no change. Barriers for electrons failed the same check (1.6 eV off, no better than no change), and oxynitrides, the interface's own dipole and the other properties are unchecked.", "properties": {"barrier for holes": {"bar": "missed, with an error in a change of 0.63 eV, where 0.5 was allowed and predicting no change gives 1.03", "least_change_taken_as_resolved": "0.65 eV"}}, "failed": {"barrier for electrons": "an error in a change of 1.63 eV, against a bar of 0.50 and 1.60 for predicting no change"}}, "caveats": ["The hybrid's gaps of these glasses can miss those of real films by about 2 eV either way. Silica's is 9.9 eV against a measured 8.9 (Afanas'ev and Stesmans, 2000), and MgO's barriers on GaN are 2.3 eV for holes and 0.1 for electrons, against a measured 1.2 and 2.8 (Supardan and colleagues, 2019)."], "caution": "Some of these results are doubtful; see the notes after them.", "against_photoemission": "In this design's mean, the insulator's conduction edge over the channel's valence edge is 1.18 eV below one group's measured value, and the barrier for holes is 1.21 eV above one group's measured value.", "quench_ps": 13.8, "barriers_ev": {"electrons": null, "holes": null}, "r2scan_gap_at_one_k_point_ev": 2.53, "largest_force_left_ev_angstrom": 0.119, "structure_from_learned_potential": {"lattice_angstrom": [[9.228, 5.328, 0.0], [-9.228, 5.328, 0.0], [0.0, 0.0, 44.343]], "sites_fractional": [["Si", 0.0035, 0.5024, 0.6151], ["Si", 0.1629, 0.8302, 0.6174], ["Si", 0.0004, 0.0069, 0.6195], ["Si", 0.1657, 0.3339, 0.6174], ["Si", 0.3323, 0.6641, 0.6179], ["Si", 0.3309, 0.1678, 0.6187], ["Si", 0.4976, 0.4982, 0.619], ["Si", 0.6643, 0.8452, 0.6229], ["Si", 0.4932, 0.9985, 0.6191], ["Si", 0.6623, 0.3362, 0.6173], ["Si", 0.8348, 0.6684, 0.6186], ["Si", 0.8347, 0.1779, 0.6183], ["C", 0.1683, 0.6689, 0.6026], ["C", 0.3297, 0.9994, 0.6046], ["C", 0.1665, 0.1682, 0.6038], ["C", 0.3333, 0.4996, 0.6036], ["C", 0.4986, 0.8353, 0.605], ["C", 0.4969, 0.3334, 0.6033], ["C", 0.6663, 0.6732, 0.6072], ["C", 0.8318, 0.006, 0.606], ["C", 0.6621, 0.1661, 0.6049], ["C", 0.8333, 0.501, 0.6033], ["C", 0.9997, 0.8375, 0.6045], ["C", 0.0004, 0.3356, 0.6024], ["Si", 0.1673, 0.6673, 0.5606], ["Si", 0.3328, 0.9997, 0.5615], ["Si", 0.1669, 0.1669, 0.5614], ["Si", 0.3335, 0.4997, 0.5613], ["Si", 0.5003, 0.8338, 0.562], ["Si", 0.499, 0.3333, 0.5612], ["Si", 0.6665, 0.6687, 0.5628], ["Si", 0.8325, 0.0006, 0.5624], ["Si", 0.6656, 0.166, 0.5617], ["Si", 0.833, 0.5002, 0.561], ["Si", 0.9999, 0.8343, 0.5617], ["Si", 0.9998, 0.3332, 0.5605], ["C", 0.1667, 0.5, 0.5472], ["C", 0.3333, 0.8333, 0.5472], ["C", 0.1667, 1.0, 0.5472], ["C", 0.3333, 0.3333, 0.5472], ["C", 0.5, 0.6667, 0.5472], ["C", 0.5, 0.1667, 0.5472], ["C", 0.6667, 0.5, 0.5472], ["C", 0.8333, 0.8333, 0.5472], ["C", 0.6667, 1.0, 0.5472], ["C", 0.8333, 0.3333, 0.5472], ["C", 0.0, 0.6667, 0.5472], ["C", 0.0, 0.1667, 0.5472], ["Si", 0.1667, 0.5, 0.5044], ["Si", 0.3333, 0.8333, 0.5044], ["Si", 0.1667, 1.0, 0.5044], ["Si", 0.3333, 0.3333, 0.5044], ["Si", 0.5, 0.6667, 0.5044], ["Si", 0.5, 0.1667, 0.5044], ["Si", 0.6667, 0.5, 0.5044], ["Si", 0.8333, 0.8333, 0.5044], ["Si", 0.6667, 1.0, 0.5044], ["Si", 0.8333, 0.3333, 0.5044], ["Si", 0.0, 0.6667, 0.5044], ["Si", 0.0, 0.1667, 0.5044], ["C", 0.1667, 0.6667, 0.4902], ["C", 0.3333, 0.0, 0.4902], ["C", 0.1667, 0.1667, 0.4902], ["C", 0.3333, 0.5, 0.4902], ["C", 0.5, 0.8333, 0.4902], ["C", 0.5, 0.3333, 0.4902], ["C", 0.6667, 0.6667, 0.4902], ["C", 0.8333, 0.0, 0.4902], ["C", 0.6667, 0.1667, 0.4902], ["C", 0.8333, 0.5, 0.4902], ["C", 0.0, 0.8333, 0.4902], ["C", 0.0, 0.3333, 0.4902], ["Si", 0.1667, 0.6667, 0.4477], ["Si", 0.3333, 0.0, 0.4477], ["Si", 0.1667, 0.1667, 0.4477], ["Si", 0.3333, 0.5, 0.4477], ["Si", 0.5, 0.8333, 0.4477], ["Si", 0.5, 0.3333, 0.4477], ["Si", 0.6667, 0.6667, 0.4477], ["Si", 0.8333, 0.0, 0.4477], ["Si", 0.6667, 0.1667, 0.4477], ["Si", 0.8333, 0.5, 0.4477], ["Si", 0.0, 0.8333, 0.4477], ["Si", 0.0, 0.3333, 0.4477], ["C", 1.0, 0.5, 0.4336], ["C", 0.1667, 0.8333, 0.4336], ["C", 0.0, 0.0, 0.4336], ["C", 0.1667, 0.3333, 0.4336], ["C", 0.3333, 0.6667, 0.4336], ["C", 0.3333, 0.1667, 0.4336], ["C", 0.5, 0.5, 0.4336], ["C", 0.6667, 0.8333, 0.4336], ["C", 0.5, 1.0, 0.4336], ["C", 0.6667, 0.3333, 0.4336], ["C", 0.8333, 0.6667, 0.4336], ["C", 0.8333, 0.1667, 0.4336], ["Si", 1.0, 0.5, 0.3909], ["Si", 0.1667, 0.8333, 0.3909], ["Si", 0.0, 0.0, 0.3909], ["Si", 0.1667, 0.3333, 0.3909], ["Si", 0.3333, 0.6667, 0.3909], ["Si", 0.3333, 0.1667, 0.3909], ["Si", 0.5, 0.5, 0.3909], ["Si", 0.6667, 0.8333, 0.3909], ["Si", 0.5, 1.0, 0.3909], ["Si", 0.6667, 0.3333, 0.3909], ["Si", 0.8333, 0.6667, 0.3909], ["Si", 0.8333, 0.1667, 0.3909], ["C", 0.1667, 0.6667, 0.3767], ["C", 0.3333, 0.0, 0.3767], ["C", 0.1667, 0.1667, 0.3767], ["C", 0.3333, 0.5, 0.3767], ["C", 0.5, 0.8333, 0.3767], ["C", 0.5, 0.3333, 0.3767], ["C", 0.6667, 0.6667, 0.3767], ["C", 0.8333, 0.0, 0.3767], ["C", 0.6667, 0.1667, 0.3767], ["C", 0.8333, 0.5, 0.3767], ["C", 0.0, 0.8333, 0.3767], ["C", 0.0, 0.3333, 0.3767], ["H", 0.1667, 0.6667, 0.3525], ["H", 0.3333, 0.0, 0.3525], ["H", 0.1667, 0.1667, 0.3525], ["H", 0.3333, 0.5, 0.3525], ["H", 0.5, 0.8333, 0.3525], ["H", 0.5, 0.3333, 0.3525], ["H", 0.6667, 0.6667, 0.3525], ["H", 0.8333, 0.0, 0.3525], ["H", 0.6667, 0.1667, 0.3525], ["H", 0.8333, 0.5, 0.3525], ["H", 0.0, 0.8333, 0.3525], ["H", 0.0, 0.3333, 0.3525], ["Si", 0.0001, 0.5027, 0.9998], ["Si", 0.1685, 0.8371, 0.0016], ["Si", 0.0056, 0.0055, 0.0006], ["Si", 0.1712, 0.3416, 0.9968], ["Si", 0.3314, 0.6681, 0.9987], ["Si", 0.3425, 0.1697, 0.999], ["Si", 0.5017, 0.5065, 0.0013], ["Si", 0.6725, 0.8386, 0.0006], ["Si", 0.5008, 0.0018, 0.0008], ["Si", 0.6692, 0.3421, 0.0012], ["Si", 0.8373, 0.6768, 0.9998], ["Si", 0.8334, 0.169, 0.9993], ["C", 0.1667, 0.6681, 0.0142], ["C", 0.3373, 0.0035, 0.0149], ["C", 0.1747, 0.1743, 0.0118], ["C", 0.3337, 0.5041, 0.014], ["C", 0.502, 0.8353, 0.013], ["C", 0.502, 0.338, 0.0142], ["C", 0.6695, 0.6723, 0.0146], ["C", 0.8363, 0.0048, 0.0147], ["C", 0.6669, 0.1712, 0.0137], ["C", 0.8355, 0.5069, 0.0139], ["C", 0.0028, 0.8378, 0.0152], ["C", 0.0013, 0.3351, 0.0128], ["Si", 0.1665, 0.6664, 0.0566], ["Si", 0.3342, 0.0008, 0.0571], ["Si", 0.1686, 0.1687, 0.0557], ["Si", 0.3328, 0.5004, 0.0564], ["Si", 0.5001, 0.8332, 0.0565], ["Si", 0.4997, 0.3337, 0.0569], ["Si", 0.6673, 0.668, 0.057], ["Si", 0.8338, 0.0008, 0.0569], ["Si", 0.6666, 0.1674, 0.0567], ["Si", 0.834, 0.5016, 0.0567], ["Si", 0.0, 0.8337, 0.0571], ["Si", 0.0006, 0.3334, 0.056], ["C", 0.1667, 0.5, 0.0709], ["C", 0.3333, 0.8333, 0.0709], ["C", 0.1667, 1.0, 0.0709], ["C", 0.3333, 0.3333, 0.0709], ["C", 0.5, 0.6667, 0.0709], ["C", 0.5, 0.1667, 0.0709], ["C", 0.6667, 0.5, 0.0709], ["C", 0.8333, 0.8333, 0.0709], ["C", 0.6667, 1.0, 0.0709], ["C", 0.8333, 0.3333, 0.0709], ["C", 0.0, 0.6667, 0.0709], ["C", 0.0, 0.1667, 0.0709], ["Si", 0.1667, 0.5, 0.1136], ["Si", 0.3333, 0.8333, 0.1136], ["Si", 0.1667, 1.0, 0.1136], ["Si", 0.3333, 0.3333, 0.1136], ["Si", 0.5, 0.6667, 0.1136], ["Si", 0.5, 0.1667, 0.1136], ["Si", 0.6667, 0.5, 0.1136], ["Si", 0.8333, 0.8333, 0.1136], ["Si", 0.6667, 1.0, 0.1136], ["Si", 0.8333, 0.3333, 0.1136], ["Si", 0.0, 0.6667, 0.1136], ["Si", 0.0, 0.1667, 0.1136], ["C", 0.1667, 0.6667, 0.1278], ["C", 0.3333, 0.0, 0.1278], ["C", 0.1667, 0.1667, 0.1278], ["C", 0.3333, 0.5, 0.1278], ["C", 0.5, 0.8333, 0.1278], ["C", 0.5, 0.3333, 0.1278], ["C", 0.6667, 0.6667, 0.1278], ["C", 0.8333, 0.0, 0.1278], ["C", 0.6667, 0.1667, 0.1278], ["C", 0.8333, 0.5, 0.1278], ["C", 0.0, 0.8333, 0.1278], ["C", 0.0, 0.3333, 0.1278], ["Si", 0.1667, 0.6667, 0.1704], ["Si", 0.3333, 0.0, 0.1704], ["Si", 0.1667, 0.1667, 0.1704], ["Si", 0.3333, 0.5, 0.1704], ["Si", 0.5, 0.8333, 0.1704], ["Si", 0.5, 0.3333, 0.1704], ["Si", 0.6667, 0.6667, 0.1704], ["Si", 0.8333, 0.0, 0.1704], ["Si", 0.6667, 0.1667, 0.1704], ["Si", 0.8333, 0.5, 0.1704], ["Si", 0.0, 0.8333, 0.1704], ["Si", 0.0, 0.3333, 0.1704], ["C", 1.0, 0.5, 0.1844], ["C", 0.1667, 0.8333, 0.1844], ["C", 0.0, 0.0, 0.1844], ["C", 0.1667, 0.3333, 0.1844], ["C", 0.3333, 0.6667, 0.1844], ["C", 0.3333, 0.1667, 0.1844], ["C", 0.5, 0.5, 0.1844], ["C", 0.6667, 0.8333, 0.1844], ["C", 0.5, 1.0, 0.1844], ["C", 0.6667, 0.3333, 0.1844], ["C", 0.8333, 0.6667, 0.1844], ["C", 0.8333, 0.1667, 0.1844], ["Si", 1.0, 0.5, 0.2271], ["Si", 0.1667, 0.8333, 0.2271], ["Si", 0.0, 0.0, 0.2271], ["Si", 0.1667, 0.3333, 0.2271], ["Si", 0.3333, 0.6667, 0.2271], ["Si", 0.3333, 0.1667, 0.2271], ["Si", 0.5, 0.5, 0.2271], ["Si", 0.6667, 0.8333, 0.2271], ["Si", 0.5, 1.0, 0.2271], ["Si", 0.6667, 0.3333, 0.2271], ["Si", 0.8333, 0.6667, 0.2271], ["Si", 0.8333, 0.1667, 0.2271], ["C", 0.1667, 0.6667, 0.2413], ["C", 0.3333, 0.0, 0.2413], ["C", 0.1667, 0.1667, 0.2413], ["C", 0.3333, 0.5, 0.2413], ["C", 0.5, 0.8333, 0.2413], ["C", 0.5, 0.3333, 0.2413], ["C", 0.6667, 0.6667, 0.2413], ["C", 0.8333, 0.0, 0.2413], ["C", 0.6667, 0.1667, 0.2413], ["C", 0.8333, 0.5, 0.2413], ["C", 0.0, 0.8333, 0.2413], ["C", 0.0, 0.3333, 0.2413], ["H", 0.1667, 0.6667, 0.2655], ["H", 0.3333, 0.0, 0.2655], ["H", 0.1667, 0.1667, 0.2655], ["H", 0.3333, 0.5, 0.2655], ["H", 0.5, 0.8333, 0.2655], ["H", 0.5, 0.3333, 0.2655], ["H", 0.6667, 0.6667, 0.2655], ["H", 0.8333, 0.0, 0.2655], ["H", 0.6667, 0.1667, 0.2655], ["H", 0.8333, 0.5, 0.2655], ["H", 0.0, 0.8333, 0.2655], ["H", 0.0, 0.3333, 0.2655], ["O", 0.2769, 0.6067, 0.8596], ["O", 0.7249, 0.5969, 0.707], ["O", 0.1418, 0.5586, 0.7693], ["O", 0.3271, 0.6544, 0.654], ["Al", 0.7477, 0.2844, 0.6774], ["O", 0.9085, 0.9524, 0.9095], ["O", 0.3891, 0.3346, 0.8054], ["O", 0.8901, 0.2038, 0.8016], ["Al", 0.2118, 0.3051, 0.8029], ["O", 0.4729, 0.9875, 0.6571], ["O", 0.8429, 0.7628, 0.864], ["O", 0.1053, 0.2868, 0.7667], ["O", 0.6901, 0.8561, 0.9619], ["O", 0.2352, 0.7438, 0.8085], ["Al", 0.3253, 0.9711, 0.9429], ["Al", 0.8472, 0.1703, 0.8406], ["Al", 0.0598, 0.6778, 0.7836], ["Al", 0.3056, 0.8958, 0.68], ["Al", 0.5166, 0.5238, 0.8125], ["Al", 0.3124, 0.0204, 0.881], ["Al", 0.5834, 0.9524, 0.6887], ["O", 0.1211, 0.527, 0.9069], ["Al", 0.7107, 0.7616, 0.7129], ["O", 0.9022, 0.6644, 0.7618], ["Al", 0.3701, 0.9532, 0.7717], ["O", 0.1908, 0.4774, 0.7052], ["O", 0.1331, 0.9969, 0.8693], ["O", 0.1383, 0.3952, 0.8233], ["Al", 0.4447, 0.2065, 0.817], ["O", 0.875, 0.0381, 0.8592], ["Al", 0.5823, 0.2402, 0.7301], ["O", 0.7019, 0.445, 0.8684], ["O", 0.7234, 0.2988, 0.9142], ["Al", 0.0659, 0.877, 0.7273], ["O", 0.6752, 0.1335, 0.8565], ["Al", 0.129, 0.3141, 0.7259], ["O", 0.012, 0.8141, 0.8106], ["O", 0.9986, 0.9979, 0.9646], ["O", 0.475, 0.1121, 0.7548], ["Al", 0.037, 0.3702, 0.6755], ["O", 0.9134, 0.8968, 0.7097], ["O", 0.4135, 0.5898, 0.7977], ["Al", 0.5649, 0.9626, 0.8735], ["O", 0.4146, 0.1953, 0.8578], ["O", 0.3769, 0.1591, 0.962], ["Al", 0.8396, 0.4411, 0.9395], ["O", 0.3209, 0.664, 0.962], ["O", 0.1556, 0.8033, 0.6554], ["O", 0.3868, 0.9162, 0.8621], ["O", 0.6745, 0.7244, 0.7527], ["O", 0.1483, 0.3301, 0.6536], ["O", 0.1777, 0.8566, 0.7622], ["Al", 0.138, 0.9758, 0.7908], ["Al", 0.0359, 0.0902, 0.8826], ["O", 0.1374, 0.2774, 0.8816], ["Al", 0.4407, 0.6275, 0.8728], ["O", 0.6982, 0.5919, 0.8016], ["O", 0.393, 0.5696, 0.9109], ["O", 0.8345, 0.6962, 0.9631], ["Al", 0.955, 0.0862, 0.783], ["Al", 0.0168, 0.8289, 0.85], ["O", 0.6494, 0.9652, 0.9076], ["O", 0.5115, 0.3878, 0.9122], ["O", 0.482, 0.3094, 0.7082], ["O", 0.5003, 0.9931, 0.9618], ["Al", 0.6327, 0.8647, 0.759], ["Al", 0.6638, 0.0005, 0.9457], ["O", 0.1833, 0.8516, 0.9656], ["O", 0.2244, 0.8614, 0.9102], ["Al", 0.1177, 0.4214, 0.868], ["O", 0.927, 0.4966, 0.8007], ["Al", 0.7835, 0.6136, 0.8882], ["O", 0.8061, 0.1528, 0.9627], ["Al", 0.7541, 0.3104, 0.8749], ["Al", 0.0934, 0.6793, 0.9037], ["O", 0.506, 0.5113, 0.9651], ["Al", 0.0224, 0.3993, 0.7932], ["Al", 0.7598, 0.8678, 0.8827], ["O", 0.3922, 0.8176, 0.7014], ["O", 0.6696, 0.915, 0.7203], ["Al", 0.5527, 0.4885, 0.6909], ["O", 0.0145, 0.9651, 0.7619], ["O", 0.6881, 0.6856, 0.9095], ["O", 0.1788, 0.3655, 0.9601], ["O", 0.6747, 0.3595, 0.9632], ["O", 0.7801, 0.9278, 0.7869], ["O", 0.8472, 0.2224, 0.6554], ["O", 0.4913, 0.5103, 0.8542], ["Al", 0.252, 0.7482, 0.847], ["O", 0.1051, 0.1148, 0.8081], ["O", 0.8714, 0.4427, 0.6976], ["Al", 0.5353, 0.2585, 0.9345], ["O", 0.5815, 0.8047, 0.8636], ["O", 0.0199, 0.7049, 0.7104], ["O", 0.4887, 0.4777, 0.655], ["O", 0.9648, 0.2198, 0.7046], ["O", 0.0852, 0.7145, 0.8632], ["O", 0.2421, 0.9848, 0.7052], ["Al", 0.8451, 0.5535, 0.726], ["Al", 0.8576, 0.8574, 0.9452], ["O", 0.6579, 0.8775, 0.6599], ["O", 0.9046, 0.5951, 0.9127], ["Al", 0.9837, 0.6356, 0.6731], ["O", 0.0019, 0.0212, 0.6557], ["O", 0.508, 0.6246, 0.7036], ["O", 0.6262, 0.3059, 0.8114], ["O", 0.6569, 0.3381, 0.6538], ["O", 0.9872, 0.4974, 0.9628], ["O", 0.9249, 0.3428, 0.8612], ["Al", 0.2335, 0.518, 0.9368], ["Al", 0.8143, 0.76, 0.7788], ["O", 0.4578, 0.8421, 0.7707], ["Al", 0.7461, 0.4514, 0.7894], ["Al", 0.5303, 0.551, 0.9284], ["Al", 0.5092, 0.3706, 0.8724], ["O", 0.8562, 0.6616, 0.6544], ["O", 0.3252, 0.1555, 0.6552], ["Al", 0.3558, 0.6346, 0.6914], ["Al", 0.312, 0.1695, 0.6933], ["Al", 0.3187, 0.6677, 0.7849], ["O", 0.1735, 0.187, 0.7104], ["Al", 0.9906, 0.0702, 0.6919], ["O", 0.4345, 0.0993, 0.9122], ["O", 0.0225, 0.5097, 0.6528], ["O", 0.6339, 0.1466, 0.7025], ["O", 0.7204, 0.3962, 0.7499], ["O", 0.3194, 0.033, 0.8038]]}, "structure_after_r2scan": {"lattice_angstrom": [[9.228, 5.328, 0.0], [-9.228, 5.328, 0.0], [0.0, 0.0, 44.343]], "sites_fractional": [["Si", 0.0014, 0.4996, 0.6153], ["Si", 0.1639, 0.8293, 0.6162], ["Si", 0.9997, 0.0032, 0.6192], ["Si", 0.1628, 0.3318, 0.6182], ["Si", 0.3311, 0.6606, 0.6178], ["Si", 0.3301, 0.1648, 0.6185], ["Si", 0.4963, 0.4941, 0.6185], ["Si", 0.6637, 0.8402, 0.6221], ["Si", 0.493, 0.9946, 0.6186], ["Si", 0.6623, 0.3333, 0.6177], ["Si", 0.8332, 0.6664, 0.6178], ["Si", 0.834, 0.1733, 0.6178], ["C", 0.1672, 0.6658, 0.6026], ["C", 0.3303, 0.9978, 0.6041], ["C", 0.1656, 0.1668, 0.6041], ["C", 0.3317, 0.4964, 0.6038], ["C", 0.4975, 0.8315, 0.6047], ["C", 0.4971, 0.3302, 0.6033], ["C", 0.6647, 0.6694, 0.6067], ["C", 0.8315, 0.0026, 0.6057], ["C", 0.6619, 0.1637, 0.605], ["C", 0.8317, 0.4985, 0.6033], ["C", 0.9994, 0.8353, 0.6041], ["C", 0.9987, 0.3334, 0.6025], ["Si", 0.1671, 0.6665, 0.5606], ["Si", 0.3328, 0.9996, 0.5613], ["Si", 0.1667, 0.1669, 0.5616], ["Si", 0.333, 0.4989, 0.5614], ["Si", 0.5001, 0.8329, 0.5618], ["Si", 0.4991, 0.3326, 0.5612], ["Si", 0.6661, 0.6679, 0.5625], ["Si", 0.8326, 0.0002, 0.5622], ["Si", 0.6655, 0.1656, 0.5617], ["Si", 0.8327, 0.4994, 0.561], ["Si", 0.0001, 0.8342, 0.5614], ["Si", 0.9998, 0.3331, 0.5606], ["C", 0.1667, 0.5, 0.5472], ["C", 0.3333, 0.8333, 0.5472], ["C", 0.1667, 1.0, 0.5472], ["C", 0.3333, 0.3333, 0.5472], ["C", 0.5, 0.6667, 0.5472], ["C", 0.5, 0.1667, 0.5472], ["C", 0.6667, 0.5, 0.5472], ["C", 0.8333, 0.8333, 0.5472], ["C", 0.6667, 1.0, 0.5472], ["C", 0.8333, 0.3333, 0.5472], ["C", 0.0, 0.6667, 0.5472], ["C", 0.0, 0.1667, 0.5472], ["Si", 0.1667, 0.5, 0.5044], ["Si", 0.3333, 0.8333, 0.5044], ["Si", 0.1667, 1.0, 0.5044], ["Si", 0.3333, 0.3333, 0.5044], ["Si", 0.5, 0.6667, 0.5044], ["Si", 0.5, 0.1667, 0.5044], ["Si", 0.6667, 0.5, 0.5044], ["Si", 0.8333, 0.8333, 0.5044], ["Si", 0.6667, 1.0, 0.5044], ["Si", 0.8333, 0.3333, 0.5044], ["Si", 0.0, 0.6667, 0.5044], ["Si", 0.0, 0.1667, 0.5044], ["C", 0.1667, 0.6667, 0.4902], ["C", 0.3333, 0.0, 0.4902], ["C", 0.1667, 0.1667, 0.4902], ["C", 0.3333, 0.5, 0.4902], ["C", 0.5, 0.8333, 0.4902], ["C", 0.5, 0.3333, 0.4902], ["C", 0.6667, 0.6667, 0.4902], ["C", 0.8333, 0.0, 0.4902], ["C", 0.6667, 0.1667, 0.4902], ["C", 0.8333, 0.5, 0.4902], ["C", 0.0, 0.8333, 0.4902], ["C", 0.0, 0.3333, 0.4902], ["Si", 0.1667, 0.6667, 0.4477], ["Si", 0.3333, 0.0, 0.4477], ["Si", 0.1667, 0.1667, 0.4477], ["Si", 0.3333, 0.5, 0.4477], ["Si", 0.5, 0.8333, 0.4477], ["Si", 0.5, 0.3333, 0.4477], ["Si", 0.6667, 0.6667, 0.4477], ["Si", 0.8333, 0.0, 0.4477], ["Si", 0.6667, 0.1667, 0.4477], ["Si", 0.8333, 0.5, 0.4477], ["Si", 0.0, 0.8333, 0.4477], ["Si", 0.0, 0.3333, 0.4477], ["C", 1.0, 0.5, 0.4336], ["C", 0.1667, 0.8333, 0.4336], ["C", 0.0, 0.0, 0.4336], ["C", 0.1667, 0.3333, 0.4336], ["C", 0.3333, 0.6667, 0.4336], ["C", 0.3333, 0.1667, 0.4336], ["C", 0.5, 0.5, 0.4336], ["C", 0.6667, 0.8333, 0.4336], ["C", 0.5, 1.0, 0.4336], ["C", 0.6667, 0.3333, 0.4336], ["C", 0.8333, 0.6667, 0.4336], ["C", 0.8333, 0.1667, 0.4336], ["Si", 1.0, 0.5, 0.3909], ["Si", 0.1667, 0.8333, 0.3909], ["Si", 0.0, 0.0, 0.3909], ["Si", 0.1667, 0.3333, 0.3909], ["Si", 0.3333, 0.6667, 0.3909], ["Si", 0.3333, 0.1667, 0.3909], ["Si", 0.5, 0.5, 0.3909], ["Si", 0.6667, 0.8333, 0.3909], ["Si", 0.5, 1.0, 0.3909], ["Si", 0.6667, 0.3333, 0.3909], ["Si", 0.8333, 0.6667, 0.3909], ["Si", 0.8333, 0.1667, 0.3909], ["C", 0.1667, 0.6667, 0.3767], ["C", 0.3333, 0.0, 0.3767], ["C", 0.1667, 0.1667, 0.3767], ["C", 0.3333, 0.5, 0.3767], ["C", 0.5, 0.8333, 0.3767], ["C", 0.5, 0.3333, 0.3767], ["C", 0.6667, 0.6667, 0.3767], ["C", 0.8333, 0.0, 0.3767], ["C", 0.6667, 0.1667, 0.3767], ["C", 0.8333, 0.5, 0.3767], ["C", 0.0, 0.8333, 0.3767], ["C", 0.0, 0.3333, 0.3767], ["H", 0.1667, 0.6667, 0.3525], ["H", 0.3333, 0.0, 0.3525], ["H", 0.1667, 0.1667, 0.3525], ["H", 0.3333, 0.5, 0.3525], ["H", 0.5, 0.8333, 0.3525], ["H", 0.5, 0.3333, 0.3525], ["H", 0.6667, 0.6667, 0.3525], ["H", 0.8333, 0.0, 0.3525], ["H", 0.6667, 0.1667, 0.3525], ["H", 0.8333, 0.5, 0.3525], ["H", 0.0, 0.8333, 0.3525], ["H", 0.0, 0.3333, 0.3525], ["Si", 0.9991, 0.4986, 0.9995], ["Si", 0.1659, 0.8332, 0.0016], ["Si", 0.0052, 0.0037, 0.0006], ["Si", 0.1703, 0.3368, 0.9975], ["Si", 0.3301, 0.6637, 0.9984], ["Si", 0.3407, 0.165, 0.999], ["Si", 0.501, 0.5025, 0.0011], ["Si", 0.6717, 0.8352, 0.0007], ["Si", 0.4991, 0.9982, 0.0012], ["Si", 0.6678, 0.3375, 0.001], ["Si", 0.8359, 0.6731, 0.9994], ["Si", 0.8322, 0.1656, 0.9994], ["C", 0.1656, 0.6648, 0.0139], ["C", 0.3353, 0.9993, 0.0151], ["C", 0.1739, 0.1708, 0.0122], ["C", 0.3337, 0.5011, 0.014], ["C", 0.5009, 0.8318, 0.0129], ["C", 0.5011, 0.3345, 0.014], ["C", 0.6683, 0.6686, 0.0144], ["C", 0.8358, 0.0023, 0.0146], ["C", 0.6659, 0.168, 0.0138], ["C", 0.8345, 0.5035, 0.0135], ["C", 0.0012, 0.8352, 0.0151], ["C", 0.0004, 0.3318, 0.0129], ["Si", 0.1662, 0.6656, 0.0565], ["Si", 0.3338, 0.0002, 0.0572], ["Si", 0.1685, 0.1679, 0.0559], ["Si", 0.3328, 0.5001, 0.0564], ["Si", 0.4998, 0.8323, 0.0565], ["Si", 0.4996, 0.333, 0.0568], ["Si", 0.6672, 0.6675, 0.0569], ["Si", 0.8338, 0.0005, 0.0569], ["Si", 0.6664, 0.1669, 0.0568], ["Si", 0.8337, 0.5011, 0.0565], ["Si", 0.9997, 0.8332, 0.057], ["Si", 0.0003, 0.3327, 0.0561], ["C", 0.1667, 0.5, 0.0709], ["C", 0.3333, 0.8333, 0.0709], ["C", 0.1667, 1.0, 0.0709], ["C", 0.3333, 0.3333, 0.0709], ["C", 0.5, 0.6667, 0.0709], ["C", 0.5, 0.1667, 0.0709], ["C", 0.6667, 0.5, 0.0709], ["C", 0.8333, 0.8333, 0.0709], ["C", 0.6667, 1.0, 0.0709], ["C", 0.8333, 0.3333, 0.0709], ["C", 0.0, 0.6667, 0.0709], ["C", 0.0, 0.1667, 0.0709], ["Si", 0.1667, 0.5, 0.1136], ["Si", 0.3333, 0.8333, 0.1136], ["Si", 0.1667, 1.0, 0.1136], ["Si", 0.3333, 0.3333, 0.1136], ["Si", 0.5, 0.6667, 0.1136], ["Si", 0.5, 0.1667, 0.1136], ["Si", 0.6667, 0.5, 0.1136], ["Si", 0.8333, 0.8333, 0.1136], ["Si", 0.6667, 1.0, 0.1136], ["Si", 0.8333, 0.3333, 0.1136], ["Si", 0.0, 0.6667, 0.1136], ["Si", 0.0, 0.1667, 0.1136], ["C", 0.1667, 0.6667, 0.1278], ["C", 0.3333, 0.0, 0.1278], ["C", 0.1667, 0.1667, 0.1278], ["C", 0.3333, 0.5, 0.1278], ["C", 0.5, 0.8333, 0.1278], ["C", 0.5, 0.3333, 0.1278], ["C", 0.6667, 0.6667, 0.1278], ["C", 0.8333, 0.0, 0.1278], ["C", 0.6667, 0.1667, 0.1278], ["C", 0.8333, 0.5, 0.1278], ["C", 0.0, 0.8333, 0.1278], ["C", 0.0, 0.3333, 0.1278], ["Si", 0.1667, 0.6667, 0.1704], ["Si", 0.3333, 0.0, 0.1704], ["Si", 0.1667, 0.1667, 0.1704], ["Si", 0.3333, 0.5, 0.1704], ["Si", 0.5, 0.8333, 0.1704], ["Si", 0.5, 0.3333, 0.1704], ["Si", 0.6667, 0.6667, 0.1704], ["Si", 0.8333, 0.0, 0.1704], ["Si", 0.6667, 0.1667, 0.1704], ["Si", 0.8333, 0.5, 0.1704], ["Si", 0.0, 0.8333, 0.1704], ["Si", 0.0, 0.3333, 0.1704], ["C", 1.0, 0.5, 0.1844], ["C", 0.1667, 0.8333, 0.1844], ["C", 0.0, 0.0, 0.1844], ["C", 0.1667, 0.3333, 0.1844], ["C", 0.3333, 0.6667, 0.1844], ["C", 0.3333, 0.1667, 0.1844], ["C", 0.5, 0.5, 0.1844], ["C", 0.6667, 0.8333, 0.1844], ["C", 0.5, 1.0, 0.1844], ["C", 0.6667, 0.3333, 0.1844], ["C", 0.8333, 0.6667, 0.1844], ["C", 0.8333, 0.1667, 0.1844], ["Si", 1.0, 0.5, 0.2271], ["Si", 0.1667, 0.8333, 0.2271], ["Si", 0.0, 0.0, 0.2271], ["Si", 0.1667, 0.3333, 0.2271], ["Si", 0.3333, 0.6667, 0.2271], ["Si", 0.3333, 0.1667, 0.2271], ["Si", 0.5, 0.5, 0.2271], ["Si", 0.6667, 0.8333, 0.2271], ["Si", 0.5, 1.0, 0.2271], ["Si", 0.6667, 0.3333, 0.2271], ["Si", 0.8333, 0.6667, 0.2271], ["Si", 0.8333, 0.1667, 0.2271], ["C", 0.1667, 0.6667, 0.2413], ["C", 0.3333, 0.0, 0.2413], ["C", 0.1667, 0.1667, 0.2413], ["C", 0.3333, 0.5, 0.2413], ["C", 0.5, 0.8333, 0.2413], ["C", 0.5, 0.3333, 0.2413], ["C", 0.6667, 0.6667, 0.2413], ["C", 0.8333, 0.0, 0.2413], ["C", 0.6667, 0.1667, 0.2413], ["C", 0.8333, 0.5, 0.2413], ["C", 0.0, 0.8333, 0.2413], ["C", 0.0, 0.3333, 0.2413], ["H", 0.1667, 0.6667, 0.2655], ["H", 0.3333, 0.0, 0.2655], ["H", 0.1667, 0.1667, 0.2655], ["H", 0.3333, 0.5, 0.2655], ["H", 0.5, 0.8333, 0.2655], ["H", 0.5, 0.3333, 0.2655], ["H", 0.6667, 0.6667, 0.2655], ["H", 0.8333, 0.0, 0.2655], ["H", 0.6667, 0.1667, 0.2655], ["H", 0.8333, 0.5, 0.2655], ["H", 0.0, 0.8333, 0.2655], ["H", 0.0, 0.3333, 0.2655], ["O", 0.2738, 0.5738, 0.8595], ["O", 0.725, 0.5698, 0.706], ["O", 0.1406, 0.5284, 0.7693], ["O", 0.3233, 0.6499, 0.6541], ["Al", 0.7399, 0.2638, 0.6772], ["O", 0.899, 0.921, 0.9085], ["O", 0.3829, 0.3019, 0.8051], ["O", 0.886, 0.1684, 0.8009], ["Al", 0.2048, 0.2694, 0.8033], ["O", 0.4729, 0.9771, 0.6565], ["O", 0.8391, 0.7259, 0.8625], ["O", 0.1036, 0.2592, 0.7667], ["O", 0.6919, 0.8538, 0.962], ["O", 0.2302, 0.7104, 0.8089], ["Al", 0.3195, 0.9505, 0.9428], ["Al", 0.8432, 0.1375, 0.8399], ["Al", 0.057, 0.6468, 0.7833], ["Al", 0.311, 0.8796, 0.6792], ["Al", 0.5096, 0.4898, 0.8126], ["Al", 0.3058, 0.989, 0.881], ["Al", 0.5861, 0.9344, 0.6889], ["O", 0.1169, 0.5001, 0.9071], ["Al", 0.7105, 0.7363, 0.7119], ["O", 0.8994, 0.6357, 0.761], ["Al", 0.3677, 0.9237, 0.7703], ["O", 0.1918, 0.4629, 0.7062], ["O", 0.1265, 0.9627, 0.8688], ["O", 0.1333, 0.3622, 0.8232], ["Al", 0.44, 0.1736, 0.8166], ["O", 0.8695, 0.0024, 0.8578], ["Al", 0.5774, 0.2152, 0.7299], ["O", 0.6935, 0.4085, 0.8678], ["O", 0.7157, 0.2666, 0.9143], ["Al", 0.0678, 0.8579, 0.7268], ["O", 0.6715, 0.1014, 0.8558], ["Al", 0.1286, 0.2955, 0.7255], ["O", 0.0112, 0.7815, 0.8097], ["O", 0.0, 0.0005, 0.9643], ["O", 0.4696, 0.084, 0.7538], ["Al", 0.0233, 0.3614, 0.6775], ["O", 0.9122, 0.8749, 0.7091], ["O", 0.4173, 0.5671, 0.7979], ["Al", 0.5594, 0.9332, 0.8738], ["O", 0.4081, 0.1632, 0.8573], ["O", 0.3736, 0.1497, 0.9622], ["Al", 0.8349, 0.4084, 0.9394], ["O", 0.3179, 0.6551, 0.9615], ["O", 0.1587, 0.8044, 0.6544], ["O", 0.3811, 0.8857, 0.862], ["O", 0.6662, 0.6902, 0.7514], ["O", 0.1397, 0.3294, 0.6542], ["O", 0.1762, 0.8236, 0.7615], ["Al", 0.1371, 0.9446, 0.7902], ["Al", 0.0296, 0.0571, 0.8815], ["O", 0.1317, 0.2435, 0.881], ["Al", 0.4384, 0.5976, 0.8731], ["O", 0.6896, 0.5527, 0.8009], ["O", 0.3865, 0.5422, 0.911], ["O", 0.8344, 0.6943, 0.9627], ["Al", 0.9563, 0.0541, 0.7818], ["Al", 0.0143, 0.7948, 0.8492], ["O", 0.6328, 0.9484, 0.9088], ["O", 0.5066, 0.362, 0.9122], ["O", 0.4804, 0.2873, 0.7077], ["O", 0.4973, 0.9868, 0.9621], ["Al", 0.6301, 0.8332, 0.7586], ["Al", 0.6607, 0.9952, 0.9459], ["O", 0.1755, 0.8443, 0.9656], ["O", 0.2199, 0.8324, 0.9105], ["Al", 0.1139, 0.3895, 0.868], ["O", 0.9225, 0.4626, 0.7994], ["Al", 0.7754, 0.5777, 0.8875], ["O", 0.8036, 0.1501, 0.9626], ["Al", 0.7487, 0.2761, 0.8751], ["Al", 0.0869, 0.6501, 0.9044], ["O", 0.507, 0.5054, 0.9649], ["Al", 0.0199, 0.3662, 0.7926], ["Al", 0.7573, 0.8272, 0.8804], ["O", 0.3961, 0.8021, 0.7012], ["O", 0.6698, 0.891, 0.7205], ["Al", 0.5529, 0.466, 0.6893], ["O", 0.0356, 0.9553, 0.7594], ["O", 0.6734, 0.6499, 0.9054], ["O", 0.1783, 0.3544, 0.9609], ["O", 0.6719, 0.3459, 0.9626], ["O", 0.7853, 0.8899, 0.7856], ["O", 0.8437, 0.2115, 0.6551], ["O", 0.4854, 0.4779, 0.8541], ["Al", 0.2479, 0.7151, 0.8474], ["O", 0.0993, 0.0799, 0.8082], ["O", 0.8744, 0.4041, 0.6997], ["Al", 0.5281, 0.2345, 0.9353], ["O", 0.5786, 0.7773, 0.8642], ["O", 0.017, 0.6843, 0.7091], ["O", 0.487, 0.4691, 0.6543], ["O", 0.9633, 0.2001, 0.7051], ["O", 0.0812, 0.682, 0.8633], ["O", 0.2428, 0.9649, 0.7046], ["Al", 0.8465, 0.5254, 0.7248], ["Al", 0.8597, 0.8563, 0.9464], ["O", 0.6584, 0.8674, 0.6593], ["O", 0.8959, 0.5616, 0.9121], ["Al", 0.9929, 0.6498, 0.6703], ["O", 0.0004, 0.0108, 0.6554], ["O", 0.5097, 0.6055, 0.7022], ["O", 0.6203, 0.2685, 0.8101], ["O", 0.6595, 0.3341, 0.6546], ["O", 0.9846, 0.4865, 0.9626], ["O", 0.9203, 0.3097, 0.8612], ["Al", 0.2345, 0.504, 0.9372], ["Al", 0.7982, 0.7147, 0.7782], ["O", 0.456, 0.8135, 0.7706], ["Al", 0.7405, 0.4144, 0.7888], ["Al", 0.5255, 0.525, 0.9279], ["Al", 0.5016, 0.3372, 0.8726], ["O", 0.8548, 0.6634, 0.6537], ["O", 0.3251, 0.1493, 0.6548], ["Al", 0.3556, 0.6163, 0.6907], ["Al", 0.3094, 0.1493, 0.6929], ["Al", 0.3162, 0.6383, 0.7853], ["O", 0.1727, 0.1683, 0.7099], ["Al", 0.9877, 0.0517, 0.692], ["O", 0.4205, 0.0778, 0.9124], ["O", 0.0151, 0.5079, 0.6533], ["O", 0.6291, 0.1233, 0.7022], ["O", 0.7164, 0.3693, 0.7492], ["O", 0.3172, 0.0013, 0.803]]}, "definitions": "The barrier for holes is the channel's valence edge less the insulator's, and that for electrons is the insulator's conduction edge less the channel's. By our own rule, the glass's valence edge passes over one filled level for every 20 anions, which in oxides usually puts it 0.2 to 0.7 eV under the highest, and with nitrogen can put it further. Its conduction edge passes over up to as many empty levels that are spread over fewer than ten atoms.", "notes_on_the_results": {"known_limit": "Against 12 measured cases on GaN and SiC, ten of this method's conduction edges were within about 0.8 eV, as often high as low. MgO's was about 3 eV too low, and that of an oxide of Al and Ti 1.5 eV too high. So a change in the barrier for electrons between insulators was no better than predicting none. ", "why_null": "The main method's barriers for electrons are left null, as their mean misses the measurements on this pair by over 1 eV. The main method's barriers for holes are left null, as their mean misses the measurements on this pair by over 1 eV."}, "run_times": ["r²SCAN and HSE06 on the channel's crystal (8 atoms): 8 s on 16 vCPUs (Intel Xeon).", "melt, quench and vibrations of the glass with PET-MAD, 6 runs (125 atoms): 1,840 to 2,189 s each on 4 vCPUs (Intel Xeon).", "r²SCAN relaxation of the glass in the DFT code, 6 runs (125 atoms): 111 to 282 s each on 16 vCPUs (AMD EPYC, Intel Xeon).", "levels of the glass in the DFT code, once with HSE06 and twice with dielectric-dependent PBE0, 6 runs (125 atoms): 141 to 354 s each on 16 vCPUs (AMD EPYC, Intel Xeon).", "melt and quench of the insulator on the channel with PET-MAD, 10 runs (295 atoms): 689 to 2,245 s each on 16 vCPUs (AMD EPYC, Intel Xeon).", "r²SCAN relaxation of the stack in the DFT code, 10 runs (391 atoms): 114 to 280 s each on 16 vCPUs (AMD EPYC, Intel Xeon)."]}